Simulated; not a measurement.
{"formula": "MnPd6Cu", "space_group": "P4/mmm", "property": "relaxed structure and formation energy", "method": {"name": "r²SCAN", "program": "dft", "known_error": "On magnetic metals in our tests, it missed measured formation enthalpies by 0.08 eV per atom and volumes by 2% on average. Its competing phases and elements may have used any of our builds. Put on one zero, their energies agreed within 0.13 meV per atom in nine of ten, but about one magnetic run in fifty ended in another state."}, "notes": ["A learned potential took the relaxation's first steps, and DFT finished it. No distortion of lower symmetry was looked for, except any that an order of spins or orbitals brings, so the crystal may be unstable against one.", "The hull is built from a list of measured and predicted phases of these elements, in the same method. Most of those were relaxed by a learned potential and then loosely by DFT, which in a few left the potential's cell as it was.", "In our tests the cohesive energies of 22 transition metals missed by 0.4 eV per atom on average, and a compound carries its elements' errors in proportion.", "The states at the Fermi level are averaged over about 0.1 eV.", "A label such as Pd1 counts that element's sites, in the structure's order.", "The formation energy is relative to antiferromagnetic δ-Mn (lower in r²SCAN than its usual form), fcc Pd (ferromagnetic in r²SCAN, unlike the real metal; the moments lower that metal by about 10 meV per Pd atom) and fcc Cu.", "Our list of phases has no other structure of this formula, so none was compared.", "r²SCAN can give a metal moments that are too large, or that the real one lacks, and can choose the wrong order."], "values": {"formation_energy_eV_per_atom": -0.212, "energy_above_hull_meV_per_atom": 15, "cohesive_energy_eV_per_atom": 4.18, "band_gap_eV": 0.0, "states_at_fermi_level_per_eV_per_atom": 0.93, "unenhanced_sommerfeld_coefficient_mJ_per_K2_per_mol_of_atoms": 2.2, "density_g_per_cm3": 10.83, "volume_Å3_per_atom": 14.51, "magnetic_order": "antiferromagnetic", "kind_of_order_is_decided_in_this_method": true, "net_moment_μB_per_formula_unit": 0.0, "dimensions_of_bonding": 3, "is_polar": false, "nearest_neighbours_Å": {"Pd–Cu": 2.72, "Pd–Pd": 2.72, "Mn–Pd": 2.74}, "neighbours": {"Mn": "12 Pd (4 at 2.74 and 8 at 2.76 Å) [cuboctahedron]", "Pd1": "4 Mn at 2.74 Å and 8 Pd at 2.76 Å [cuboctahedron]", "Pd2": "8 Pd at 2.72 Å and 4 Cu at 2.74 Å [cuboctahedron]", "Pd3": "8 Pd (2 at 2.72, 4 at 2.74 and 2 at 2.76 Å), 2 Cu at 2.72 Å and 2 Mn at 2.76 Å [cuboctahedron]", "Cu": "12 Pd (8 at 2.72 and 4 at 2.74 Å) [cuboctahedron]"}, "shortest_distances_of_other_pairs_Å": {"Mn–Mn": 3.87, "Cu–Cu": 3.87, "Mn–Cu": 3.87}, "lowest_mixture_of_other_formulas": [{"formula": "MnPd5", "space_group": "Cmmm", "share_of_atoms": 0.75, "formation_energy_eV_per_atom": -0.261, "structure_is_by_analogy": true}, {"formula": "PdCu", "space_group": "Pm-3m", "share_of_atoms": 0.25, "formation_energy_eV_per_atom": -0.124, "structure_is_from": "the Materials Project"}], "energy_above_that_mixture_meV_per_atom": 15}, "structure": {"cell": {"a": 3.871, "c": 7.746}, "sites": [["Mn", "1a", 0, 0, 0], ["Pd", "1c", 0.5, 0.5, 0], ["Pd", "1d", 0.5, 0.5, 0.5], ["Pd", "4i", 0, 0.5, 0.2534], ["Cu", "1b", 0, 0, 0.5]], "relaxed_in": "r²SCAN", "before_relaxation": {"source": "a calculated one from the Alexandria database", "space_group": "P4/mmm", "cell": {"a": 3.902, "c": 7.842}, "sites": [["Mn", "1a", 0, 0, 0], ["Pd", "1c", 0.5, 0.5, 0], ["Pd", "1d", 0.5, 0.5, 0.5], ["Pd", "4i", 0, 0.5, 0.2514], ["Cu", "1b", 0, 0, 0.5]]}}, "notes_on_the_results": {"notes": ["The relaxed crystal is itself among the listed phases, one from Alexandria."]}, "run_times": {"relaxation_and_ground_state": ["The learned potential PET-OMat, first guess at the structure, which DFT may not use (8 atoms): 11 s on 4 vCPUs (AMD EPYC).", "r²SCAN single point, 10 runs (spin-polarised): from 9 s (8 atoms, 72 k-points) to 37 s (8 atoms, 810 k-points) on 4 vCPUs (AMD EPYC), summing to 4.4 min.", "r²SCAN single point, 3 runs (16 atoms, spin-polarised): from 13 s (192 k-points, light settings) to 24 s (392 k-points) on 16 vCPUs (AMD EPYC), summing to 55 s.", "r²SCAN relaxation, 2 runs (8 atoms, spin-polarised, 4 steps): 9 s (384 k-points) and 17 s (784 k-points) on 16 vCPUs (AMD EPYC).", "r²SCAN single point with band energies (16 atoms, 392 k-points, bands at 111 k-points, spin-polarised): 39 s on 16 vCPUs (AMD EPYC).", "Together these used 50 vCPU-minutes."]}}